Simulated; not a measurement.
{"formula": "CeY3N4", "space_group": "Cmmm", "property": "magnetic ground state among collinear orders", "method": {"name": "r²SCAN", "program": "dft", "known_error": "On compounds of Ce, Yb and the actinides in our tests, it told rightly whether a magnet has a net moment or is an antiferromagnet in 29 of 41, and gave moments to 30 of 43 that have no magnetic order. Its competing phases and elements may have used any of our builds. Put on one zero, their energies agreed within 0.13 meV per atom in nine of ten, but about one magnetic run in fifty ended in another state."}, "notes": ["The moments are spins alone, and a site's is that within a sphere whose radius is about 0.4 of its atom's shortest bond.", "r²SCAN leaves the 4f electron of trivalent Ce at the Fermi level, which can make an insulator a metal. A partly filled 4f shell has several states in r²SCAN, and a calculation can end in one that is up to 0.1 eV per atom above the lowest.", "r²SCAN can give a metal moments that are too large, or that the real one lacks, and can choose the wrong order.", "The moment on Ce is the spin alone, without the orbital moment, which opposes the spin and is usually larger."], "caution": "Some of these results are doubtful; see the notes after them.", "values": {"magnetic_order": "antiferromagnetic", "kind_of_order_is_decided_in_this_method": false, "net_moment_μB_per_formula_unit": 0.0, "site_moments_μB": {"Ce": [0.48, -0.48]}, "list_of_orders": [{"order": "the ground state's order (spins opposed in none of the Ce–Ce pairs at 3.49 Å and all at 6.05 Å)", "energy_meV_per_magnetic_atom": -2.0}, {"order": "parallel spins", "energy_meV_per_magnetic_atom": 0}, {"order": "spins opposed in none of the Ce–Ce pairs at 3.49 Å and half at 6.05 Å", "energy_meV_per_magnetic_atom": 2.1}, {"order": "spins opposed in half of the Ce–Ce pairs at 3.49 Å and none at 6.05 Å", "energy_meV_per_magnetic_atom": 6.8}, {"order": "spins opposed in all of the Ce–Ce pairs at 3.49 Å and all at 6.05 Å", "energy_meV_per_magnetic_atom": 14.2}]}, "structure": {"cell": {"a": 6.995, "b": 9.869, "c": 3.494}, "sites": [["Ce", "2a", 0, 0, 0], ["Y", "2b", 0.5, 0, 0], ["Y", "4f", 0.25, 0.25, 0.5], ["N", "4h", 0.2527, 0, 0.5], ["N", "4i", 0, 0.2501, 0]], "relaxed_in": "r²SCAN", "starting_structure": "a calculated one from the Alexandria database"}, "ground_state": {"method": "r²SCAN", "program": "dft", "energy_above_hull_meV_per_atom": 13}, "notes_on_the_results": {"notes": ["By their coarse meshes of k-points, the list's energies can be several meV off.", "The magnetic order is undecided, since the lowest states are too close to rank with confidence. One of them has a net moment of 0.6 μB per formula unit, and the values are for another. Spins are parallel out to 3.49 Å, and opposed in all of the Ce–Ce pairs at 6.05 Å and in 2/3 at 6.99 Å. The spins form alternating (010) layers, 4.9 Å apart.", "This is the lowest state found from ten collinear starts. The list's distances and energies, per Ce, are from rougher runs with fewer k-points, on the structure relaxed from parallel spins. With the full k-points, and relaxed only where that promised a gain, this state lies 1.6 meV per Ce below parallel spins. Relaxing this order promised next to no gain, so its structure is the one to which the parallel start relaxed. The list leaves out further states, from +7.2 up."]}}